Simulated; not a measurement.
{"formula": "La5Ru2In", "space_group": "I4/mcm", "property": "Bader charges", "method": {"name": "r²SCAN, with Bader's analysis of the density", "program": "our DFT code", "known_error": "In our tests on over 100 crystals, our DFT code's and VASP's mean charges of an element differed by 0.01 e in the median, and by about 0.3 e at most, in perchlorates, where our DFT code's match a calculation with all the electrons."}, "notes": ["Sites are numbered by element in the order of the structure's list, and are given only where an element's atoms differ by 0.05 e or more.", "A Bader charge is not an oxidation state: in a salt it's usually smaller, and in an alloy it also counts how the atoms share the space.", "Our own script averages the atoms' charges, and gives any maximum of the density on a bond between two like atoms of a non-metal or metalloid to those atoms.", "Electrons between the atoms, as in an electride, count as an atom's unless the density has a maximum there."], "structure": {"cell": {"a": 7.992, "c": 14.648}, "sites": [["La", "4c", 0, 0, 0], ["La", "16l", 0.1656, 0.6656, 0.1274], ["Ru", "8h", 0.3569, 0.8569, 0], ["In", "4a", 0, 0, 0.25]], "relaxed_in": "r²SCAN", "starting_structure": "a calculated one from the Alexandria database"}, "values": {"mean_charges_e": {"La": 1.04, "Ru": -1.7, "In": -1.79}, "charges_of_unlike_sites_e": {"La1": 0.99, "La2": 1.05}, "mean_basin_volumes_Å3": {"La": 26.8, "Ru": 28.0, "In": 43.7}}, "ground_state": {"method": "r²SCAN", "program": "our DFT code", "energy_above_hull_meV_per_atom": 38, "magnetic_order": "none"}, "run_times": {"this_property": ["Our DFT code, r²SCAN single point with Bader charges (16 atoms, 200 k-points): 53 s on 4 vCPUs (AMD EPYC)."]}}